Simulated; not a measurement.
{"formula": "K3MgCd2Cl9", "space_group": "P-3m1", "property": "refractive index and optical absorption", "method": {"name": "r²SCAN+rVV10 by independent particles, moved to HSE06's gap, without excitons, local fields, phonons or spin–orbit coupling", "program": "dft", "known_error": "In our tests on 54 crystals with direct gaps over 1.2 eV, it missed the refractive index measured below the gap by 3% on average, while Abbe numbers were about a quarter too high, and absorption near the edge was often only half the measured."}, "notes": ["The onsets rest on HSE06's gap, which is too narrow in such halides, and leave out excitons, which lower a real edge and so take back part of that error. In our tests on five, that gap lay from 1.5 eV under the measured edge of absorption to 0.3 above it.", "The remaining notes are on the crystal's structure and ground state.", "The gap of a halide in r²SCAN+rVV10 is typically 25 to 35% too narrow, by our tests."], "structure": {"cell": {"a": 7.189, "c": 8.81}, "sites": [["K", "1a", 0, 0, 0], ["K", "2d", "1/3", "2/3", 0.3309], ["Mg", "1b", 0, 0, 0.5], ["Cd", "2d", "1/3", "2/3", 0.8263], ["Cl", "3e", 0.5, 0, 0], ["Cl", "6i", 0.1624, 0.8376, 0.6612]], "relaxed_in": "r²SCAN+rVV10", "starting_structure": "a calculated one from the Alexandria database"}, "values": {"refractive_index_at_long_wavelengths": 1.71, "electronic_permittivity": 2.92, "refractive_index_at_589_nm": 1.73, "birefringence_at_long_wavelengths": 0.0, "birefringence_at_589_nm": 0.001, "abbe_number": 38, "onset_of_direct_absorption_at_1_per_μm_eV": 4.66, "onset_above_band_gap_eV": 0.47, "onset_of_direct_absorption_at_10_per_μm_eV": 6.69, "direct_absorption_at_589_nm_per_μm": 0, "efficiency_of_an_ideal_solar_cell_0.5_μm_thick_by_direct_absorption_percent": 0.0}, "ground_state": {"method": "r²SCAN+rVV10", "program": "dft", "energy_above_hull_meV_per_atom": 54, "magnetic_order": "none"}, "notes_on_the_results": {"notes": ["Every transition is moved up by 0.71 eV, which makes the least direct gap 4.23 eV, as in HSE06. The band gap in HSE06 is 4.19 eV, and without phonons nothing is absorbed between the two.", "The transition across r²SCAN+rVV10's least direct gap, at Γ, is weak: its Kane energy 2|p|²/m is 0.13 eV, as a mean over polarisations (0.20 across c and 0.00 along c). That is summed over the 2 transitions within about 0.03 eV of the lowest. The first transition at that point whose mean Kane energy is 1 eV or more lies 0.42 eV higher.", "Direct absorption that is under 1 per μm, but can still matter in a thick piece, begins at the least direct gap of 4.23 eV.", "The polarisations' onsets lie close together: their spread, from where one reaches 1 per μm to where all do, is 0.02 eV.", "Up to 11 eV, the mean ε₂, smoothed by 0.1 eV, has peaks of 3.6 at 8.5 eV and 4.5 at 10.1 eV."]}, "run_times": {"this_property": ["HSE06 single point with band energies (15 atoms, 18 k-points, bands at 2 k-points): 27 s on 16 vCPUs (AMD EPYC).", "r²SCAN+rVV10 single point with independent-particle optics (15 atoms, 4×4×4 k-mesh, 142 bands, k·p interpolation between the k-points): 2.2 min on 4 vCPUs (Intel Xeon).", "r²SCAN+rVV10 single point with independent-particle optics (15 atoms, 4×4×4 k-mesh, 1 k-point for the optics, 36 empty bands): 58 s on 4 vCPUs (Intel Xeon).", "Together these used 20 vCPU-minutes."]}}